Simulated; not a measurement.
{"subject": "A step of wet etching: the Ge–H bond of Ge(SiH₃)₂F–H, attacked in water by HF, with 3 further water molecules", "context": "The cluster is a free molecule that stands for one site of SiGe, with no lattice to hold it. The etchant is met in dilute HF. Clusters and etchants are crossed systematically, so this needn't be a workable etch, and one step's rate isn't a film's etch rate.", "cluster_smiles": "[F][Ge:1]([SiH3])([SiH3])[H:2]", "etchant_smiles": "[FH:3]", "numbered_atoms": "1 is the centre, 2 leaves it, and 3 or an atom like it attacks. Protons on N, O, S and halogens are free to move, so the names are of the starting forms.", "total_charge": 0, "method": {"search": "A learned potential (OrbMol-v2), with a correction for the solvent that we fitted to DFT, searched at random for the complexes, intermediates and saddles, with protons passing directly or by way of the other molecules. It kept only paths on which the named etchant breaks the named bond, though a water may bind the centre too, and which leave the cluster's other bonds whole. So an attack by another of the molecules, on another bond or on a capping group may be faster. Most of that search ran on a quicker network that we taught to copy the potential, which then refined the lowest. All structures are closed shells, so no path by way of radicals, or of the solid's own electrons and holes, was searched.", "structures_and_vibrations": "B3LYP-D4 in PySCF, in a C-PCM continuum of water with SMD's radii (but at least 2 Å for metals), then converged the lowest candidates, followed each saddle downhill to both its ends by relaxations in short steps, and gave the vibrations, by differences of its forces. Its basis is def2-SVP on H to F, and def2-TZVP on heavier atoms without the main groups' f functions, with diffuse functions on N, chalcogens and halogens. Every structure, vibration and energy here is from DFT or beyond. ", "energies": "Final energies are single points by PySCF, in the def2-TZVPD basis with density fitting, in SMD's continuum of water at 25 °C, with SMD18's radii for Br and I and at least 2 Å for each metal. Elements past Kr have def2's scalar-relativistic core potentials, and there is no other relativity, no spin–orbit coupling and no counterpoise correction. The second continuum is C-PCM, with 1.2 times the van der Waals radii (1.32 Å for H, and at least 2.4 Å for metals) and no surface tensions. The values in a vacuum are on the same structures. There most ions with two or more negative charges don't bind their last electrons, which only the basis holds in. CCSD(T) is a composite estimate of its basis limit in a vacuum, with ωB97M-V's solvation energy added: Hartree–Fock in quadruple zeta, MP2's correlation extrapolated from triple and quadruple zeta (both by PySCF), and Psi4's DLPNO-CCSD(T) less its local MP2 in triple zeta, with its normal cut-offs, but for a tight one on pairs and looser ones on triples. The bases are jun-cc-pV(n+d)Z for H, B to F and Al to Cl, cc-pwCVnZ for the d block, and aug-cc-pwCVnZ less its highest diffuse shell for the heavier p block, with core potentials from Cu on. The d block's outer cores and the heavier p block's d shells are correlated, and other cores are frozen. On 14 small reactions of ours, the local approximation was 0.014 eV (0.6% of their mean size) from canonical CCSD(T) on average, and at most 0.04 eV (3%), and bound every complex a little too weakly.", "charges_and_bond_orders": "Charges, Wiberg's bond orders (both in intrinsic atomic orbitals) and frontier levels are ωB97M-V's in SMD. Atoms are numbered by their lines in that point's own structure, and angles are in degrees.", "free_energies": "A free energy adds to each method's energy the zero-point and thermal terms of a rigid rotor and harmonic oscillator, with Grimme's free-rotor entropy for soft modes, at 1 mol/L. Each state is the lowest arrangement that was found for it, with no symmetry number or entropy of conformers, so values are for one bond. Changes of conformer and of hydrogen bonds, the moves of protons away from an intermediate's centre or within the reactants' and products' complexes, and a metal's uptake of water are all taken to be fast.", "barriers_and_rates": "The barrier is the largest rise in free energy along the path, from the separate reactants, their complex, or any intermediate that is reached before that rise's top. B3LYP-D4, with estimated thermal terms, judges which minima off the path are so reached. But where such a minimum seemed deep enough to raise the barrier, and its way in lay within about 30 kJ/mol of that top, ωB97M-V at 25 °C settles it for all methods. Every method's barrier is along the path that is lowest by ωB97M-V, which needn't be its own lowest. Rates are Eyring's, with no tunnelling or recrossing. The continuum is that of pure water at 25 °C at every temperature, which is a rough stand-in for a hot or concentrated bath, and its own entropy is counted in the energy. Bringing molecules together costs a gas's entropy here, so a barrier from the separate reactants probably grows too fast with temperature, by roughly 15 kJ/mol in 100 K, and these rates give no reliable activation energy."}, "known_errors": "These calculations missed their check against measurements, in every method. On 31 measured rates of molecules in water, ωB97M-V's barriers are 13 kJ/mol (17%) off on average, which is over a hundredfold in rate. It orders 49 of 53 clearly different pairs of molecules' rates rightly, but its differences are about as far off as the measured ones are large. Against 19 etch rates of Si, Ge and their compounds, each taken as one site's barrier, it's 27 kJ/mol (30%) off, and orders only 16 of 21 clear pairs rightly, so it doesn't predict selectivities. Its 22 activation energies are 30 kJ/mol (51%) too low on average. No molecule tested an oxidation, fluoride's attack on Si, or any bond of Si or Ge but Si–O, and nothing tested HfO₂, ZrO₂, a low-k film or any III–V compound but AlN. For bonds of Ge, ωB97M-V rightly makes SiGe slower than Si in TMAH, but with a barrier 40 kJ/mol (46%) too high. That of Ge in H₂O₂ is 57 (83%) too high, which wrongly makes it slower than Si there, though it really etches far faster. In our own tests, three new searches in place of the one, with an earlier and less thorough way of following them up, moved 102 barriers by 4 kJ/mol (6%) on average, 13 of them by over 10, and by at most 26. Converging and vibrating the structures again in a triple-zeta basis on every atom moved 21 smaller cases' barriers by 1.2 kJ/mol (1.4%) on average, and by at most 4. The forces leave out the grid's response. Adding it, on a finer grid, moved 34 structures' free energies by 0.3 kJ/mol on average (0.4% of a typical barrier), and by at most 3.", "separate_reactants": {"about": "The zero of every level is the cluster alone at 1 mol/L, and the etchant together with its waters at 1 mol/L, each in the continuum.", "cluster": {"centre": "Ge2", "centre's_charge": 0.55, "centre's_neighbours": [{"atoms": "Ge2–H5", "group": "H, which leaves", "length_ang": 1.543, "bond_order": 0.94, "charge": -0.08}, {"atoms": "Ge2–F1", "group": "F", "length_ang": 1.828, "bond_order": 0.58, "charge": -0.61, "hydrogen_bonds_accepted": 0, "angle_from_the_leaving_atom": 102}, {"atoms": "Ge2–Si3", "group": "SiH₃", "length_ang": 2.4, "bond_order": 0.97, "charge": 0.44, "angle_from_the_leaving_atom": 113}, {"atoms": "Ge2–Si4", "group": "SiH₃", "length_ang": 2.4, "bond_order": 0.97, "charge": 0.44, "angle_from_the_leaving_atom": 113}], "highest_filled_eV": -9.676, "lowest_empty_eV": 0.758}, "etchant_with_its_waters": {"molecules": "HF + 3 H₂O", "highest_filled_eV": -11.694}}, "mechanism": "associative: the centre takes a new group, and the bond breaks afterwards", "lowest_path_found": [{"point": "the reactants' complex", "molecules": "GeSi₂H₇F + HF + 3 H₂O", "free_energy_at_25_C_kJ_per_mol": {"ωB97M-V": 24.0, "PBE0-D3(BJ)": 29.7, "r²SCAN-D4": 26.2, "LC-ωPBE-D3(BJ)": 26.3, "ωB97M-V in C-PCM": 25.6}, "energy_without_thermal_terms_by_ωB97M-V_kJ_per_mol": -29.6, "centre": "Ge2", "centre's_charge": 0.5, "centre's_neighbours": [{"atoms": "Ge2–H5", "group": "H, which leaves", "length_ang": 1.534, "bond_order": 0.94, "charge": -0.07}, {"atoms": "Ge2–F1", "group": "F", "length_ang": 1.89, "bond_order": 0.48, "charge": -0.62, "hydrogen_bonds_accepted": 1, "angle_from_the_leaving_atom": 96}, {"atoms": "Ge2–Si3", "group": "SiH₃", "length_ang": 2.392, "bond_order": 0.97, "charge": 0.45, "angle_from_the_leaving_atom": 116}, {"atoms": "Ge2–Si4", "group": "SiH₃", "length_ang": 2.397, "bond_order": 0.97, "charge": 0.43, "angle_from_the_leaving_atom": 118}]}, {"point": "saddle 1", "what": "Between the two ends of its descents, Ge2–F6 forms and H17 moves from O7 to O8.", "unstable_mode_per_cm": "406i", "that_mode_mostly_changes": ["O7–H17", "O8–H17"], "free_energy_at_25_C_kJ_per_mol": {"ωB97M-V": 36.2, "PBE0-D3(BJ)": 35.2, "r²SCAN-D4": 25.9, "LC-ωPBE-D3(BJ)": 34.8, "ωB97M-V in C-PCM": 46.6}, "energy_without_thermal_terms_by_ωB97M-V_kJ_per_mol": -14.3, "note": "By ωB97M-V, with the thermal terms, it lies under a neighbouring minimum, and so is no barrier from that side.", "centre": "Ge2", "centre's_charge": 0.55, "centre's_neighbours": [{"atoms": "Ge2–H5", "group": "H, which leaves", "length_ang": 1.539, "bond_order": 0.94, "charge": -0.09}, {"atoms": "Ge2–F1", "group": "F", "length_ang": 1.889, "bond_order": 0.47, "charge": -0.67, "hydrogen_bonds_accepted": 0, "angle_from_the_leaving_atom": 96}, {"atoms": "Ge2–Si3", "group": "SiH₃", "length_ang": 2.387, "bond_order": 0.97, "charge": 0.44, "angle_from_the_leaving_atom": 117}, {"atoms": "Ge2–Si4", "group": "SiH₃", "length_ang": 2.391, "bond_order": 0.97, "charge": 0.43, "angle_from_the_leaving_atom": 117}, {"atoms": "Ge2–F6", "group": "F", "length_ang": 2.327, "bond_order": 0.18, "charge": -0.65, "hydrogen_bonds_accepted": 2, "angle_from_the_leaving_atom": 83}], "other_changing_bonds": [{"atoms": "O7–H17", "length_ang": 1.27, "bond_order": 0.37}, {"atoms": "O8–H17", "length_ang": 1.159, "bond_order": 0.47}], "other_imaginary_modes_counted_as_real_per_cm": ["8i"]}, {"point": "intermediate 1", "what": "an adduct", "molecules": "GeSi₂H₇F₂⁻ + H₃O⁺ + 2 H₂O", "free_energy_at_25_C_kJ_per_mol": {"ωB97M-V": 42.3, "PBE0-D3(BJ)": 42.5, "r²SCAN-D4": 33.3, "LC-ωPBE-D3(BJ)": 42.0, "ωB97M-V in C-PCM": 52.6}, "energy_without_thermal_terms_by_ωB97M-V_kJ_per_mol": -14.2, "centre": "Ge2", "centre's_charge": 0.56, "centre's_neighbours": [{"atoms": "Ge2–H5", "group": "H, which leaves", "length_ang": 1.539, "bond_order": 0.94, "charge": -0.09}, {"atoms": "Ge2–F1", "group": "F", "length_ang": 1.894, "bond_order": 0.47, "charge": -0.67, "hydrogen_bonds_accepted": 0, "angle_from_the_leaving_atom": 96}, {"atoms": "Ge2–Si3", "group": "SiH₃", "length_ang": 2.387, "bond_order": 0.97, "charge": 0.43, "angle_from_the_leaving_atom": 117}, {"atoms": "Ge2–Si4", "group": "SiH₃", "length_ang": 2.391, "bond_order": 0.97, "charge": 0.43, "angle_from_the_leaving_atom": 117}, {"atoms": "Ge2–F6", "group": "F", "length_ang": 2.299, "bond_order": 0.19, "charge": -0.65, "hydrogen_bonds_accepted": 2, "angle_from_the_leaving_atom": 84}]}, {"point": "saddle 2", "what": "Between the two ends of its descents, Ge2–H5 breaks and H17 moves from O7 to H5.", "unstable_mode_per_cm": "1026i", "that_mode_mostly_changes": ["H5–H17", "O7–H17"], "free_energy_at_25_C_kJ_per_mol": {"ωB97M-V": 122.7, "PBE0-D3(BJ)": 115.3, "r²SCAN-D4": 101.8, "LC-ωPBE-D3(BJ)": 127.3, "ωB97M-V in C-PCM": 129.7}, "energy_without_thermal_terms_by_ωB97M-V_kJ_per_mol": 79.9, "centre": "Ge2", "centre's_charge": 0.81, "centre's_neighbours": [{"atoms": "Ge2–H5", "group": "H, which leaves", "length_ang": 1.91, "bond_order": 0.37, "charge": -0.28}, {"atoms": "Ge2–F1", "group": "F", "length_ang": 1.898, "bond_order": 0.46, "charge": -0.67, "hydrogen_bonds_accepted": 0, "angle_from_the_leaving_atom": 171}, {"atoms": "Ge2–Si3", "group": "SiH₃", "length_ang": 2.398, "bond_order": 0.94, "charge": 0.43, "angle_from_the_leaving_atom": 89}, {"atoms": "Ge2–Si4", "group": "SiH₃", "length_ang": 2.394, "bond_order": 0.94, "charge": 0.45, "angle_from_the_leaving_atom": 84}, {"atoms": "Ge2–F6", "group": "F", "length_ang": 1.84, "bond_order": 0.54, "charge": -0.58, "hydrogen_bonds_accepted": 1, "angle_from_the_leaving_atom": 84}], "other_changing_bonds": [{"atoms": "H5–H17", "length_ang": 1.045, "bond_order": 0.37}, {"atoms": "O7–H17", "length_ang": 1.194, "bond_order": 0.45}]}, {"point": "the products' complex", "molecules": "GeSi₂H₆F₂ + H₂ + 3 H₂O", "free_energy_at_25_C_kJ_per_mol": {"ωB97M-V": -2.3, "PBE0-D3(BJ)": 15.1, "r²SCAN-D4": 1.3, "LC-ωPBE-D3(BJ)": 8.1, "ωB97M-V in C-PCM": -3.8}, "energy_without_thermal_terms_by_ωB97M-V_kJ_per_mol": -37.5, "centre": "Ge2", "centre's_charge": 0.93, "centre's_neighbours": [{"atoms": "Ge2–H5", "group": "H₂, which leaves", "length_ang": 3.192, "bond_order": 0, "charge": 0.01}, {"atoms": "Ge2–F1", "group": "F", "length_ang": 1.83, "bond_order": 0.56, "charge": -0.62, "hydrogen_bonds_accepted": 0}, {"atoms": "Ge2–Si3", "group": "SiH₃", "length_ang": 2.401, "bond_order": 0.94, "charge": 0.45}, {"atoms": "Ge2–Si4", "group": "SiH₃", "length_ang": 2.4, "bond_order": 0.94, "charge": 0.46}, {"atoms": "Ge2–F6", "group": "F", "length_ang": 1.82, "bond_order": 0.57, "charge": -0.57, "hydrogen_bonds_accepted": 1}]}], "barrier": {"at_25_C_kJ_per_mol": {"ωB97M-V": 122.7, "PBE0-D3(BJ)": 115.3, "r²SCAN-D4": 101.8, "LC-ωPBE-D3(BJ)": 127.3, "ωB97M-V in C-PCM": 129.7}, "range_over_the_methods_kJ_per_mol": 27.9, "that_range_as_percent_of_ωB97M-V's_barrier": 23, "by_ωB97M-V_it_runs": "from the separate reactants to saddle 2", "its_parts_by_ωB97M-V_kJ_per_mol": {"energy_in_a_vacuum": 106.2, "the_continuum": -26.3, "zero_point_energy": -5.6, "thermal_enthalpy": 2.4, "minus_T_times_entropy": 46.0}, "the_same_rise_by_the_structures'_B3LYP-D4_kJ_per_mol": 123.7}, "rates": [{"celsius": 25, "barrier_by_ωB97M-V_kJ_per_mol": 122.7, "log10_of_the_rate_per_second_with_1_mol_per_L_of_etchant": {"ωB97M-V": -8.7, "PBE0-D3(BJ)": -7.4, "r²SCAN-D4": -5.0, "LC-ωPBE-D3(BJ)": -9.5, "ωB97M-V in C-PCM": -9.9}, "log10_of_the_dilute_rate_constant_from_the_separate_reactants_by_ωB97M-V_L_per_mol_s": -8.7}, {"celsius": 80, "barrier_by_ωB97M-V_kJ_per_mol": 131.8, "log10_of_the_rate_per_second_with_1_mol_per_L_of_etchant": {"ωB97M-V": -6.6, "PBE0-D3(BJ)": -5.5, "r²SCAN-D4": -3.5, "LC-ωPBE-D3(BJ)": -7.3, "ωB97M-V in C-PCM": -7.7}}], "another_path": {"mechanism": "direct: no adduct of the new group was found to lie on the path", "points": ["the reactants' complex", {"point": "saddle 3", "what": "Between the two ends of its descents, Ge2–F6 forms, Ge2–H5 breaks, H17 moves from O7 to H5 and H21 moves from O8 to O7.", "unstable_mode_per_cm": "1021i", "that_mode_mostly_changes": ["H5–H17", "O7–H17"], "free_energy_at_25_C_kJ_per_mol": {"ωB97M-V": 122.9, "PBE0-D3(BJ)": 117.5, "r²SCAN-D4": 101.6, "LC-ωPBE-D3(BJ)": 127.8, "ωB97M-V in C-PCM": 136.1}, "energy_without_thermal_terms_by_ωB97M-V_kJ_per_mol": 84.6, "centre": "Ge2", "centre's_charge": 0.77, "centre's_neighbours": [{"atoms": "Ge2–H5", "group": "H, which leaves", "length_ang": 1.84, "bond_order": 0.41, "charge": -0.26}, {"atoms": "Ge2–F1", "group": "F", "length_ang": 1.838, "bond_order": 0.54, "charge": -0.58, "hydrogen_bonds_accepted": 1, "angle_from_the_leaving_atom": 85}, {"atoms": "Ge2–Si3", "group": "SiH₃", "length_ang": 2.399, "bond_order": 0.94, "charge": 0.44, "angle_from_the_leaving_atom": 91}, {"atoms": "Ge2–Si4", "group": "SiH₃", "length_ang": 2.396, "bond_order": 0.94, "charge": 0.46, "angle_from_the_leaving_atom": 87}, {"atoms": "Ge2–F6", "group": "F", "length_ang": 1.942, "bond_order": 0.41, "charge": -0.64, "hydrogen_bonds_accepted": 1, "angle_from_the_leaving_atom": 170}], "other_changing_bonds": [{"atoms": "H5–H17", "length_ang": 1.037, "bond_order": 0.36}, {"atoms": "O7–H17", "length_ang": 1.199, "bond_order": 0.45}, {"atoms": "O7–H21", "length_ang": 1.022, "bond_order": 0.66}]}, "the products' complex"], "barrier_at_25_C_kJ_per_mol": {"ωB97M-V": 122.9, "PBE0-D3(BJ)": 117.5, "r²SCAN-D4": 101.6, "LC-ωPBE-D3(BJ)": 127.8, "ωB97M-V in C-PCM": 136.1}}, "other_minima": [{"point": "intermediate 2", "what": "an adduct", "molecules": "GeSi₂H₉OF + HF + 2 H₂O", "free_energy_at_25_C_kJ_per_mol": {"ωB97M-V": 23.5, "PBE0-D3(BJ)": 29.4, "r²SCAN-D4": 25.8, "LC-ωPBE-D3(BJ)": 26.4, "ωB97M-V in C-PCM": 25.8}, "energy_without_thermal_terms_by_ωB97M-V_kJ_per_mol": -29.8, "centre": "Ge2", "centre's_charge": 0.5, "centre's_neighbours": [{"atoms": "Ge2–H5", "group": "H, which leaves", "length_ang": 1.534, "bond_order": 0.94, "charge": -0.07}, {"atoms": "Ge2–F1", "group": "F", "length_ang": 1.905, "bond_order": 0.46, "charge": -0.62, "hydrogen_bonds_accepted": 1, "angle_from_the_leaving_atom": 95}, {"atoms": "Ge2–Si3", "group": "SiH₃", "length_ang": 2.395, "bond_order": 0.97, "charge": 0.43, "angle_from_the_leaving_atom": 119}, {"atoms": "Ge2–Si4", "group": "SiH₃", "length_ang": 2.392, "bond_order": 0.97, "charge": 0.46, "angle_from_the_leaving_atom": 116}, {"atoms": "Ge2–O8", "group": "OH₂", "length_ang": 2.501, "bond_order": 0.17, "charge": -0.76, "hydrogen_bonds_accepted": 0, "angle_from_the_leaving_atom": 77}]}], "net_reaction": {"about": "That bond's reaction with the neutral reagent, between separate molecules in the continuum with no explicit water, each at 1 mol/L but for water, which is pure. Against eight measured equilibria, ωB97M-V's net reactions are 28 kJ/mol (109%) too favourable for the four in which HF replaces a borate's OH, and 6 (47%) off on average for the rest. Against the NBS tables (Wagman et al., J. Phys. Chem. Ref. Data 11, Suppl. 2, 1982), ωB97M-V in SMD hydrates a lone HF 14 kJ/mol (43%) too weakly, and a water 4 kJ/mol (16%) too strongly, which by itself makes the side with HF too high.", "smiles": "F + [F][GeH]([SiH3])[SiH3] >> [F][Ge]([F])([SiH3])[SiH3] + [H][H]", "free_energy_at_25_C_kJ_per_mol": {"ωB97M-V": -42.7, "PBE0-D3(BJ)": -34.0, "r²SCAN-D4": -49.5, "LC-ωPBE-D3(BJ)": -36.3, "CCSD(T)": -35.6, "ωB97M-V in C-PCM": -45.7}, "energy_without_thermal_terms_by_ωB97M-V_kJ_per_mol": -37.7}, "other_saddles_or_held_points": {"about": "These are the structures' own B3LYP-D4 energies, with no thermal terms, above the reactants' complex. None is on the paths above.", "list": [{"between": ["the reactants' complex", "intermediate 2"], "is_a_saddle": false, "energy_kJ_per_mol": 10.5, "changing_bonds_ang": ["Ge–O 3.46"]}]}, "starts_in_the_search": 9468, "series": ["Ge–H, with F or SiH₃ on the centre, in which what changes is the number of SiH₃ groups on the centre", "MF–H with two M′H₃ groups, in which what changes is the elements M and M′", "Ge(SiH₃)₂F–H with each etchant"], "structures_ang": {"the separate cluster": ["F 0.596 1.262 1.835", "Ge -0.312 0.714 0.346", "Si 1.343 0.809 -1.389", "Si -1.182 -1.435 0.966", "H -1.403 1.798 0.210", "H 0.710 0.418 -2.673", "H 1.881 2.188 -1.490", "H 2.442 -0.135 -1.065", "H -2.054 -1.297 2.159", "H -0.053 -2.347 1.273", "H -1.967 -1.975 -0.172"], "the reactants' complex": ["F 1.679 1.699 -0.087", "Ge 0.893 0.030 -0.500", "Si 2.463 -0.885 -2.056", "Si -1.224 0.803 -1.318", "H 0.953 -0.532 0.925", "F -1.536 -1.898 1.661", "O 0.190 2.315 2.133", "O -0.156 -2.293 -0.703", "O -1.702 0.401 2.416", "H 3.249 -1.968 -1.413", "H 3.388 0.179 -2.524", "H 1.726 -1.438 -3.219", "H -1.291 0.543 -2.779", "H -1.344 2.263 -1.080", "H -2.345 0.098 -0.653", "H -2.500 0.817 2.052", "H 0.750 2.351 2.924", "H 0.813 2.192 1.384", "H -0.741 -2.285 0.084", "H -0.727 -2.525 -1.452", "H -0.965 1.055 2.264", "H -1.573 -0.921 1.944"], "saddle 1": ["F -3.282 -0.720 -2.077", "Ge -1.535 -0.732 -1.357", "Si -1.635 -2.719 -0.039", "Si -1.540 1.406 -0.285", "H -0.799 -0.823 -2.706", "F 0.623 -0.788 -0.490", "O 2.308 0.965 -1.093", "O 2.649 1.616 1.215", "O 1.196 -0.346 2.021", "H -2.974 -3.360 -0.130", "H -0.612 -3.696 -0.495", "H -1.374 -2.382 1.384", "H -2.831 2.110 -0.510", "H -0.440 2.254 -0.813", "H -1.346 1.232 1.177", "H 0.899 -0.594 1.102", "H 2.513 1.389 0.087", "H 1.607 0.238 -0.945", "H 2.248 2.480 1.413", "H 2.064 0.900 1.662", "H 1.874 1.662 -1.612", "H 0.387 -0.090 2.491"], "intermediate 1": ["F 0.630 3.931 -0.070", "Ge -0.087 2.185 0.095", "Si -1.403 2.113 -1.896", "Si 1.953 0.947 0.243", "H -0.831 2.448 1.417", "F -1.004 0.087 0.300", "O 0.368 -3.181 0.763", "O -0.454 -1.409 2.316", "O -0.414 -1.895 -1.225", "H -0.948 0.990 -2.754", "H -1.280 3.376 -2.672", "H -2.835 1.905 -1.558", "H 2.018 -0.050 -0.855", "H 3.133 1.845 0.135", "H 2.025 0.227 1.541", "H -1.218 -2.266 -1.620", "H 1.339 -3.248 0.763", "H 0.085 -2.475 1.505", "H 0.250 -0.993 2.837", "H -0.693 -0.744 1.602", "H 0.069 -2.716 -0.145", "H -0.703 -1.076 -0.720"], "saddle 2": ["F -1.334 3.118 -0.134", "Ge -0.105 1.672 -0.197", "Si -1.569 0.140 -1.319", "Si 1.818 2.904 -0.918", "H 1.150 0.254 0.051", "F -0.258 1.587 1.634", "O 0.877 -1.681 1.143", "O -0.025 -3.431 -0.636", "O -1.023 -0.787 2.736", "H -0.752 -0.751 -2.180", "H -2.265 -0.670 -0.288", "H -2.568 0.867 -2.141", "H 2.487 2.098 -1.970", "H 1.462 4.242 -1.452", "H 2.726 3.053 0.247", "H 0.118 -1.467 1.772", "H 1.030 -0.655 0.552", "H 0.536 -2.348 0.472", "H 0.544 -4.213 -0.717", "H -0.042 -3.043 -1.526", "H -0.890 0.134 2.424", "H -1.917 -1.025 2.446"], "the products' complex": ["F -0.679 0.711 -2.772", "Ge 0.115 0.375 -1.157", "Si -1.496 1.203 0.419", "Si 2.431 0.866 -1.552", "H 0.164 3.533 -1.614", "F -0.087 -1.429 -1.302", "O -0.295 -2.196 2.445", "O -1.710 -3.027 0.244", "O 1.240 -0.424 1.056", "H -2.522 1.985 -0.313", "H -2.116 0.044 1.100", "H -0.787 2.066 1.391", "H 3.165 -0.420 -1.611", "H 2.558 1.594 -2.837", "H 2.925 1.703 -0.435", "H -1.225 -2.460 -0.389", "H 0.694 -1.050 1.601", "H -0.880 -1.737 3.066", "H -0.889 -2.520 1.724", "H -2.626 -2.712 0.211", "H 1.507 0.280 1.666", "H 0.511 3.614 -0.941"], "saddle 3": ["F -0.349 1.309 -0.725", "Ge 0.325 0.557 0.811", "Si -0.399 -1.705 1.148", "Si 1.942 1.946 1.906", "H 1.698 -0.016 -0.271", "F -1.221 1.346 1.683", "O 1.577 -1.093 -2.226", "O -0.841 -0.378 -2.793", "O -3.527 0.614 0.466", "H 0.806 -2.539 1.383", "H -1.083 -2.157 -0.089", "H -1.323 -1.801 2.304", "H 2.343 3.007 0.949", "H 3.114 1.096 2.230", "H 1.392 2.557 3.141", "H -0.862 0.281 -2.066", "H 1.653 -0.527 -1.172", "H 1.649 -2.046 -2.037", "H -1.508 -1.041 -2.555", "H -3.296 0.591 -0.475", "H 0.615 -0.917 -2.522", "H -2.704 0.915 0.911"], "intermediate 2": ["F -1.029 -0.457 -2.124", "Ge -0.884 0.146 -0.322", "Si -0.209 -1.920 0.685", "Si -3.096 0.963 0.076", "H 0.187 1.202 -0.617", "F 2.865 -0.224 -0.847", "O 2.296 0.983 1.635", "O -0.413 1.106 1.938", "O 1.533 -0.844 -2.792", "H 1.135 -1.799 1.300", "H -0.189 -2.993 -0.341", "H -1.193 -2.273 1.740", "H -4.006 0.513 -1.008", "H -3.089 2.447 0.125", "H -3.582 0.433 1.374", "H 2.291 -0.460 -1.645", "H 2.715 1.856 1.596", "H 2.445 0.593 0.750", "H 0.579 1.094 1.938", "H -0.687 0.634 2.740", "H 0.564 -0.707 -2.648", "H 1.767 -0.293 -3.556"]}, "run_times": ["search by a learned potential (OrbMol-v2) plus a model of solvation, 4 runs (11 to 22 atoms): 16 to 1,045 s each on 16 vCPUs (AMD EPYC).", "convergence of saddles, with the descents to their ends, by B3LYP-D4 in C-PCM water, in PySCF, 6 runs (22 atoms): 61 to 1,194 s each on 8 vCPUs (AMD EPYC).", "relaxation of the lowest candidates by B3LYP-D4 in C-PCM water, in PySCF, 5 runs (22 atoms): 37 to 337 s each on 8 vCPUs (AMD EPYC, Intel Xeon).", "vibrations by B3LYP-D4 in C-PCM water, in PySCF, 7 runs (22 atoms): 329 to 599 s each on 16 vCPUs (AMD EPYC, Intel Xeon).", "relaxation of the lowest candidates by B3LYP-D4 in C-PCM water, in PySCF, 5 runs (2 to 11 atoms): 12 to 117 s each on 4 vCPUs (AMD EPYC, Intel Xeon).", "vibrations by B3LYP-D4 in C-PCM water, in PySCF, 5 runs (2 to 11 atoms): 4 to 208 s each on 4 vCPUs (AMD EPYC).", "search by a learned potential (OrbMol-v2) plus a model of solvation, 2 runs (2 atoms): 11 to 13 s each on 4 vCPUs (AMD EPYC).", "def2-TZVPD single points in PySCF, in four functionals in SMD water, and in ωB97M-V also in C-PCM and a vacuum, 12 runs (2 to 22 atoms): 5 to 632 s each on 4 vCPUs (AMD EPYC, Intel Xeon)."]}